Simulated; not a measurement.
{"formula": "Sc4Ti2In3N3", "space_group": "C2/c", "property": "orbital make-up of the electronic states", "method": {"name": "r²SCAN, with Löwdin's projections of the states", "program": "our DFT code", "known_error": "In our tests on 61 crystals, our DFT code and VASP agreed within 0.05 eV on a centre and 1 point on a share nine times in ten, but another choice of orbitals often changes a share by 10 to 60% of itself, and typically moves a centre by 0.1 eV, or by 0.3 for an early metal's d and 0.7 for a metal's p."}, "notes": ["Our DFT code projects the states on free atoms' orbitals, made orthogonal by Löwdin's method, and our own script averages over energy, so counts and shares are approximate.", "A shell's centre is the mean energy of the middle 80% of its filled states, over all its element's atoms, and its marks are the means around their 10% and 90% points. Its count includes its share of the bonds, so a formally empty shell has one too.", "What a shell has below the lowest energy that is counted, as in the 2s bands of N, O and F, is left out, so its count can be short.", "Energies are from the Fermi level, and states are counted down to −12 eV, or −17 for In 5s. A shell may have gaps between its marks, so its centre is a mean and needn't be a level. Weight in a distant band can pull a mark far out, and the centre too.", "Densities of states are of both spins, and are converged to about 5%, except beside narrow peaks and in dips. Those at the Fermi level are averaged over about 0.1 eV, so beside a steep edge they take in its tail.", "The rest of the states lies in shells that aren't named, such as most elements' outer s, or in no orbital, as between the atoms. Most metals' empty p shells aren't projected on, so their neighbours' counts and shares take in part of that weight.", "The d shell of Sc is wide enough to take in part of the neighbours' states, so its weight in the filled states and at the Fermi level can be too high.", "These states are calculated without spin–orbit coupling, which would split In 5p."], "structure": {"cell": {"a": 9.615, "b": 5.561, "c": 14.829, "beta": 102.53}, "sites": [["Sc", "8f", 0.1111, 0.0801, 0.0827], ["Sc", "8f", 0.2207, 0.085, 0.4173], ["Ti", "8f", 0.06, 0.4155, 0.9269], ["In", "4e", 0, 0.8978, 0.25], ["In", "8f", 0.1574, 0.4255, 0.2493], ["N", "4c", 0.25, 0.25, 0], ["N", "8f", 0.0805, 0.2584, 0.5001]], "relaxed_in": "r²SCAN", "starting_structure": "a calculated one from the Open Quantum Materials Database"}, "values": {"filled_shells": {"Sc 3d": {"electrons_per_atom": 1.7, "centre_eV": -2.32, "lower_mark_eV": -5.2, "upper_mark_eV": -0.3}, "Ti 3d": {"electrons_per_atom": 2.6, "centre_eV": -2.09, "lower_mark_eV": -5.1, "upper_mark_eV": -0.2}, "In 5s": {"electrons_per_atom": 1.2, "centre_eV": -5.37, "lower_mark_eV": -8.3, "upper_mark_eV": -2.0}, "In 5p": {"electrons_per_atom": 2.3, "centre_eV": -2.5, "lower_mark_eV": -6.6, "upper_mark_eV": -0.7}, "N 2p": {"electrons_per_atom": 4.2, "centre_eV": -4.54, "lower_mark_eV": -5.5, "upper_mark_eV": -3.8}}, "states_at_the_fermi_level_per_eV_per_atom": 0.4, "mean_states_per_eV_per_atom_in_ranges_from_the_fermi_level": {"−1.5 to 0 eV": 0.57, "−0.3 to 0 eV": 0.48, "0 to 0.3 eV": 0.29, "0 to 1.5 eV": 0.44}, "shares_at_the_fermi_level_percent": {"Sc 3d": 41, "Ti 3d": 38, "In 5p": 12, "N 2p": 3, "In 5s": 2, "the rest": 4}, "states_at_the_fermi_level_per_eV_per_atom_of_its_element": {"Sc 3d": 0.49, "Ti 3d": 0.93, "In 5s": 0.038, "In 5p": 0.2, "N 2p": 0.043}}, "ground_state": {"method": "r²SCAN", "program": "our DFT code", "energy_above_hull_meV_per_atom": 22, "magnetic_order": "none"}, "notes_on_the_results": {"notes": ["Within 1.5 eV of the Fermi level the density of states, per eV and atom and averaged over about 0.1 eV, is highest (0.81) at −0.85 eV. It stays above half of that from −1.43 to −0.03 eV. Within 1.5 eV of the Fermi level it is lowest (0.27) at +0.20 eV."]}, "run_times": {"this_property": ["Our DFT code, r²SCAN single point with density of states (24 atoms, 8×8×8 k-mesh, 14×14×14 k-mesh for the density of states): 7.5 min on 16 vCPUs (Intel Xeon)."]}}